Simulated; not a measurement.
{"series": "addition to dangling bonds, as the crystal changes (reaction: SiCl₂(g) → SiCl₂*; face: (001)-2×1; cover of the other sites: none; site: the two atoms of one dimer)", "what_changes": "the crystal", "about": "These values are gathered from the members' own records, and the series may have further members that aren't given here. A pair of members is compared in the methods that have both. The methods disagree on it if two put it in opposite orders, each by more than any stated margin, and it's otherwise too close to tell if one is within that margin. Signs are counted likewise. A percentage is null where the mean size is within the margin. Agreement between methods doesn't show that they're right.", "quantities": [{"quantity": "the reaction energy, in eV", "methods_and_checks": ["Plane-wave PAW DFT on slabs in the DFT code, with no zero-point terms. A learned potential proposed the structures, r²SCAN+rVV10 converged them, and any other method is a single point on those. This sort of step missed our check against measurements. Against the measured activation energy of acetylene's sticking on Si(001), with zero-point terms added and the lowest of our mechanisms, r²SCAN+rVV10 was 0.50 eV too low (311% of its size). On the same structures the error was 0.48 eV (302%) in HSE06-D3(BJ), 0.41 eV (255%) in rev-vdW-DF2, 0.01 eV (6%) in RPBE. An apparent activation energy of sticking is only a rough measure of the saddle's energy from the gas. RPBE has no dispersion term, so can put a state that dispersion binds, as it does a large adsorbed molecule, far too high. The methods' agreement is therefore also counted without it."], "members": [{"member": "Ge, at the two atoms of one dimer (bare Ge and bare Ge)", "r²SCAN+rVV10": -2.24, "HSE06-D3(BJ)": -2.24, "rev-vdW-DF2": -1.69, "RPBE": -1.17}, {"member": "Si, at the two atoms of one dimer (bare Si and bare Si)", "r²SCAN+rVV10": -2.67, "HSE06-D3(BJ)": -2.68, "rev-vdW-DF2": -2.22, "RPBE": -1.71}], "agreement": {"margin": 0.03, "all methods but RPBE": {"on_each_member's_sign": {"agree": 2, "disagree": 0}, "on_each_pair's_order": {"agree": 1, "disagree": 0}}, "all methods": {"on_each_member's_sign": {"agree": 2, "disagree": 0}, "on_each_pair's_order": {"agree": 1, "disagree": 0}}, "HSE06-D3(BJ) against r²SCAN+rVV10": {"on_each_member's_sign": {"agree": 2, "disagree": 0}, "on_each_pair's_order": {"agree": 1, "disagree": 0}, "mean_difference": -0.005, "mean_absolute_difference_as_percent_of_the_mean_size": 0.2, "mean_absolute_difference_in_changes_between_members_as_percent_of_their_mean_size": 2.3}, "rev-vdW-DF2 against r²SCAN+rVV10": {"on_each_member's_sign": {"agree": 2, "disagree": 0}, "on_each_pair's_order": {"agree": 1, "disagree": 0}, "mean_difference": 0.5, "mean_absolute_difference_as_percent_of_the_mean_size": 20.4, "mean_absolute_difference_in_changes_between_members_as_percent_of_their_mean_size": 23.3}, "RPBE against r²SCAN+rVV10": {"on_each_member's_sign": {"agree": 2, "disagree": 0}, "on_each_pair's_order": {"agree": 1, "disagree": 0}, "mean_difference": 1.02, "mean_absolute_difference_as_percent_of_the_mean_size": 41.3, "mean_absolute_difference_in_changes_between_members_as_percent_of_their_mean_size": 25.6}}}]}